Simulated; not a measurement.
{"formula": "BiIrS", "space_group": "Pca2_1", "property": "band gap", "method": {"name": "HSE06, without phonons or spin–orbit coupling, but for the values that name the coupling", "program": "dft", "known_error": "In our tests on nine compounds of Pd, Pt or Ir without moments, none an oxide, fluoride or chloride, HSE06 missed the measured gap by 0.3 eV on average, either way."}, "notes": ["In our tests on eight semiconductors of Ru or Ir, HSE06's gaps were 0.3 eV wider than measured on average, and r²SCAN's were the nearer in six.", "HSE06's band edges were sought on its k-mesh, at points where the ground state's bands lie at or near their edges, and where its own levels pointed to a narrower gap. So a place that symmetry doesn't fix is usually taken from those bands, and is only rough.", "The change that spin–orbit coupling makes to the gap is from HSE06 made self-consistent with it.", "Coordinates of k are in the reciprocal axes of the conventional cell."], "values": {"band_gap_eV": 1.27, "gap_type": "indirect", "valence_top_at": "near k = (0.36, 0.34, 0)", "conduction_bottom_at": "Γ", "least_direct_gap_eV": 1.69, "least_direct_gap_at": "near k = (0.17, 0, 0)", "band_gap_with_spin_orbit_eV": 1.2, "least_direct_gap_with_spin_orbit_eV": 1.58}, "structure": {"cell": {"a": 6.198, "b": 6.178, "c": 6.202}, "sites": [["Bi", "4a", 0.1243, 0.1339, 0], ["Ir", "4a", 0.0189, 0.7222, 0.1188], ["S", "4a", 0.1194, 0.6218, 0.7451]], "relaxed_in": "r²SCAN", "starting_structure": "a calculated one from the Alexandria database"}, "ground_state": {"method": "r²SCAN", "program": "dft", "energy_above_hull_meV_per_atom": 18, "band_gap_eV": 0.83, "band_gap_with_spin_orbit_eV": 0.77, "magnetic_order": "none"}, "notes_on_the_results": {"notes": ["The remaining notes are on the crystal's structure and ground state.", "The crystal lies 18 meV per atom above another structure of this formula, one from the Materials Project in space group P2_13."]}, "run_times": {"this_property": ["HSE06 single point with band energies, 2 runs (12 atoms): 18 s (3×3×3 k-mesh, bands at 2 k-points) and 36 s (54 k-points, bands at 10 k-points) on 16 vCPUs (AMD EPYC).", "HSE06 single point (12 atoms, 54 k-points): 21 s on 16 vCPUs (AMD EPYC).", "HSE06+SOC single point with band energies (12 atoms, 3×3×3 k-mesh, bands at 2 k-points): 67 s on 32 vCPUs (AMD EPYC).", "Together these used 56 vCPU-minutes."]}}